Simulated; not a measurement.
{"formula": "YPtCuAl2", "space_group": "I4mm", "property": "optical response and colour of a metal", "method": {"name": "r²SCAN", "program": "dft", "known_error": "In our tests on 21 metals, its reflectance near 633 nm missed the measured one by 4 percentage points in the median, but by 19 to 28 in copper, TiN and AuAl₂, and in an earlier test by 38 in VN."}, "notes": ["The spectrum is that of independent particles, without local fields or spin–orbit coupling. The free electrons' damping isn't calculated, but taken as 0.1 eV. The transitions between bands are smeared by 0.1 eV, and their lifetimes, which would smooth peaks and dips, are left out.", "A reflectance is a flat surface's at normal incidence, and the colour is that of its mirror reflection in daylight. They and ε are means over polarisations. The film is free-standing and has that mean ε, and the sunlight is AM1.5G. The sphere is far smaller than the wavelength, and a value for a range is a mean over photon energy.", "r²SCAN puts the filled d bands of Cu too high, so any transitions from them begin too low, in a true metal by some tenths of an eV.", "The lowest plasmon is taken as the first energy at which ε₁ rises through zero with an ε₂ under 2, or under 5 if that zero is sharp. The strongest peak of energy loss can lie far higher. Over 8 eV ε₁ often grazes zero, so the plasmon can be many eV wide, and another zero could have counted. Its energy hasn't been tested against measurement."], "structure": {"cell": {"a": 4.036, "c": 10.899}, "sites": [["Y", "2a", 0, 0, 0], ["Pt", "2a", 0, 0, 0.3786], ["Cu", "2a", 0, 0, 0.6093], ["Al", "4b", 0, 0.5, 0.2419]], "relaxed_in": "r²SCAN", "starting_structure": "a calculated one from the Open Quantum Materials Database"}, "values": {"unscreened_plasma_energy_of_free_electrons_eV": 5.7, "least_unscreened_plasma_energy_over_polarisations_eV": 4.73, "polarisation_of_plasmon_and_onset": "across c", "lowest_plasmon_eV": 14.79, "interband_onset_eV": null, "reflectance_percent": {"450 nm": 49, "550 nm": 60, "633 nm": 66, "650 nm": 69}, "permittivity_at_633_nm": {"ε1": -9.8, "ε2": 11}, "interband_ε2": {"0.5 eV": 89, "0.75 eV": 53, "1 eV": 36, "1.25 eV": 29, "1.5 eV": 19, "2 eV": 11, "3 eV": 8.2, "5 eV": 7.6}, "plasmonic_quality_−ε1/ε2_at_633_nm": 0.86, "colour_CIELAB": {"L*": 82, "a*": 2, "b*": 11, "C*": 11}, "sunlight_absorbed_by_an_opaque_piece_percent": 31, "daylight_through_a_10_nm_film_percent": 37, "width_of_hyperbolic_range_eV": 0.0, "absorption_of_a_small_sphere_in_water_um2_per_um3": {"400 to 700 nm": 26, "700 to 1350 nm": 3.6}, "mean_interband_ε2_from_800_to_2500_nm": 41}, "ground_state": {"method": "r²SCAN", "program": "dft", "energy_above_hull_meV_per_atom": 65, "magnetic_order": "none"}, "notes_on_the_results": {"notes": ["The free electrons' plasma energy is 5.70 eV (6.1 across c and 4.7 along c). The plasmon is given for light polarised across c, where the crystal conducts best. That polarisation's ε₁ first rises through zero at 4.76 eV, but with an ε₂ of 7.4 that is too damped to count as a plasmon. The lowest zero that is sharp, or has little loss, is the plasmon at 14.79 eV.", "For light polarised across c, the ε₂ of the transitions between bands is already over 1 at 0.3 eV, the lowest energy that is looked at, so no onset is given. A clear window, in which it stays under 1 just above the plasmon, is looked for only where the plasmon lies under 5 eV.", "At 633 nm, depending on the polarisation, it reflects 65% across c and 69% along c, a contrast of 4 points.", "The absorption of a small sphere of it in water has no strong, clear peak between 0.5 and 5 eV, but rises to 64 μm² per μm³ by 5 eV. The sphere's plasmon needs ε₁ near −3.5 and a small ε₂.", "From 3.21 eV to 3.49 eV, ε₁ is negative for one polarisation and positive for another. But to count as hyperbolic it has to be larger in size than ε₂ in both, and no such range is 0.05 eV wide. Within that stretch it comes nearest at 3.32 eV, where ε is −1.4 + 8.3i across c and 0.81 + 10i along c."]}, "run_times": {"this_property": ["r²SCAN single point with independent-particle optics (5 atoms, 800 k-points, 400-point k-mesh for the optics, 66 bands, k·p interpolation between the k-points): 42 s on 4 vCPUs (AMD EPYC)."]}}